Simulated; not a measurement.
{"formula": "LaPt5", "space_group": "P6/mmm", "property": "surface energy and work function", "of": {"face": "(1 0 -1 1)", "terminations": ["half a plane of Pt, with Pt at 0.54 Å and Pt at 1.07 Å beneath it as cut", "half a plane of Pt, with LaPt2 at 1.07 Å beneath it as cut"]}, "method": {"name": "r²SCAN on a slab", "program": "dft", "known_error": "In our r²SCAN tests, work functions were 0.2 eV too low on average and up to 0.7 (37 faces of 16 crystals), and five elements' mean surface energies within 21% of measurement; compounds' are untested."}, "notes": ["The surface stress is rough: in our test on one face of a metal, it went from 0.8 to 1.9 N/m with the mesh and the thickness.", "The cut leaves half of one plane on each side, and a face that ends in a whole plane can have very different values.", "The cut breaks 27.2 Pt–Pt (2.70 to 3.13 Å) and 24.4 La–Pt (3.13 to 3.49 Å) bonds per nm², for the two new faces together.", "The slab's two sides differ, so its energy and stress are their means, and any pair of numbers is in the order of the terminations.", "The slab is bare and stoichiometric. A learned potential (PET-OMat) chose its cut and starting positions, from which r²SCAN relaxed it, with its middle held. A reconstruction may have been missed, and no other thickness was tried.", "The values leave out spin–orbit coupling."], "structure": {"cell": {"a": 5.424, "c": 4.398}, "sites": [["La", "1a", 0, 0, 0], ["Pt", "2c", "1/3", "2/3", 0], ["Pt", "3g", 0.5, 0, 0.5]], "relaxed_in": "r²SCAN", "starting_structure": "a measured one from the Crystallography Open Database", "slab": {"atoms": 60, "thickness_A": 16.1, "surface_cell": {"a": 5.42, "b": 12.87, "gamma": 90.0}}}, "values": {"mean_surface_energy_J_per_m2": 1.81, "work_function_eV": [5.04, 4.21], "mean_tensile_surface_stress_averaged_over_directions_N_per_m": 1.9, "outer_atoms_move_out_from_slab_middle_A": [{"Pt": -0.33}, {"Pt": -0.17}]}, "ground_state": {"method": "r²SCAN", "program": "dft", "energy_above_hull_meV_per_atom": 0, "magnetic_order": "none"}, "notes_on_the_results": {"notes": ["Another cut of this face gives 1.84 J/m², as the mean of its two sides.", "Another cut of this face gives 1.84 J/m²."]}, "run_times": {"this_property": ["The learned potential PET-OMat, first guess at the structure, which DFT may not use (6 atoms): 7 s on 4 vCPUs (AMD EPYC).", "The learned potential PET-OMat, screening and relaxations of candidate slabs, 4 runs (at most 112 atoms): from 45 s (1 face) to 2.8 min (12 faces) on 16 vCPUs, summing to 5.2 min.", "r²SCAN relaxation in a fixed cell, 6 runs (cell with vacuum): from 27 s (24 atoms, 49 k-points, 5 steps) to 3.6 min (60 atoms, 21 k-points, 7 steps) on 16 vCPUs (AMD EPYC), summing to 10 min.", "r²SCAN single point, 7 runs: from 21 s (24 atoms, 100 k-points, cell with vacuum) to 2.8 min (60 atoms, 48 k-points, cell with vacuum) on 16 vCPUs (AMD EPYC), summing to 9.6 min.", "r²SCAN single point (6 atoms, 2,100 k-points): 60 s on 4 vCPUs (AMD EPYC).", "r²SCAN single point, 4 runs: from 23 s (6 atoms, 1,500 k-points) to 78 s (12 atoms, 980 k-points) on 4 vCPUs (Intel Xeon), summing to 3.6 min.", "Together these used 6.9 vCPU-hours.", "These runs were for 6 cuts of its faces together."]}}